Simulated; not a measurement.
{"formula": "SrAg2In2", "space_group": "I4/mmm", "property": "electric field gradients and quadrupole couplings", "method": {"name": "r²SCAN", "program": "dft", "known_error": "In our tests on 74 crystals, 83 quadrupole couplings of various elements lay typically 10% from the measured ones, and within 25% four times in five, though small ones can be far off."}, "notes": ["The gradients are for atoms at rest. Vzz is the tensor's principal value of largest size. A coupling is the size of eQVzz/h, for the isotope's tabulated quadrupole moment Q (Stone, IAEA, INDC(NDS)-0833, 2021).", "Spin–orbit coupling is left out, which can move the gradients at and beside In. In our tests it moved some heavy elements' by next to nothing, and Bi's in Bi₂Se₃ by over half."], "caution": "Some of these results are doubtful; see the notes after them.", "structure": {"cell": {"a": 4.584, "c": 12.1}, "sites": [["Sr", "2a", 0, 0, 0], ["Ag", "4e", 0, 0, 0.3875], ["In", "4d", 0, 0.5, 0.25]], "relaxed_in": "r²SCAN", "starting_structure": "a calculated one from the Open Quantum Materials Database"}, "values": {"sites": {"Sr": {"Vzz_1e21_V_per_m2": 2.81, "asymmetry": 0.0, "isotope": "87Sr", "quadrupole_coupling_size_MHz": 20.7, "highest_NQR_line_MHz": 3.46}, "Ag": {"Vzz_1e21_V_per_m2": -2.58, "asymmetry": 0.0}, "In": {"Vzz_1e21_V_per_m2": -4.92, "asymmetry": 0.0, "Vzz_axis": "along c", "isotope": "115In", "quadrupole_coupling_size_MHz": 91.8, "highest_NQR_line_MHz": 15.3}}}, "ground_state": {"method": "r²SCAN", "program": "dft", "energy_above_hull_meV_per_atom": 51, "magnetic_order": "none"}, "notes_on_the_results": {"notes": ["By Löwdin's projections, In's p orbital along the axis of Vzz holds 0.90 electrons, and the two across it 0.70 each on average. These counts move charge from anions to cations, so they compare only between sites with like neighbours, and to about 0.03 electron. In our tests an imbalance of under 0.2 electron followed the gradient poorly.", "At Sr and Ag, a coarser mesh of k-points may change the gradient by up to a quarter, or by 0.04 × 10²¹ V/m² where it is small.", "The remaining notes are on the crystal's structure and ground state.", "Another structure of this formula, one built by analogy with a form of SrAu₂In₂, in space group Pnma, lies 26 meV per atom below the crystal."]}, "run_times": {"this_property": ["r²SCAN single point with electric field gradients, 2 runs (5 atoms): 15 s (1,600 k-points) and 19 s (3,087 k-points) on 4 vCPUs.", "r²SCAN single point (5 atoms, 864 k-points): 15 s on 4 vCPUs (AMD EPYC).", "Together these used 3.3 vCPU-minutes."]}}